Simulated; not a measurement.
{"formula": "PaI2Br", "space_group": "Imm2", "property": "band gap", "method": {"name": "HSE06, without phonons or spin–orbit coupling", "program": "dft", "known_error": "We have no test on such magnets, and in our tests on four magnetic dioxides of actinides HSE06 missed the measured gap by 0.3 eV on average."}, "notes": ["Whether the gap is direct is judged in the zone of the magnetic cell, which is twice as large as the crystal's primitive cell and folds its bands.", "HSE06 with spin–orbit coupling isn't set up here for magnets.", "Spin–orbit coupling, which is left out, splits a partly filled f shell, and may change this gap markedly.", "The remaining notes are on the crystal's structure and ground state.", "Few compounds of Pa have been made, so a missing competing phase is likelier than usual.", "A partly filled 5f shell has several states in r²SCAN, and a calculation can end in one that is up to 0.1 eV per atom above the lowest, with another gap and another ranking of the magnetic orders.", "r²SCAN puts the filled 5f levels of protactinium too high and the empty ones too low, so the real gap may be much wider than r²SCAN's, as it was by 1.5 to 2 eV in our tests of three dioxides.", "The ground state's two gaps alone don't show whether spin–orbit coupling has inverted the bands.", "r²SCAN+rVV10 can choose the wrong magnetic order, or give one to a crystal that really has none."], "caution": "The crystal's structure or ground state is in some doubt; see the notes after the results.", "structure": {"cell": {"a": 3.914, "b": 11.015, "c": 6.959}, "sites": [["Pa", "2a", 0, 0, 0], ["I", "4d", 0, 0.3144, 0.3083], ["Br", "2b", 0, 0.5, 0.8109]], "relaxed_in": "r²SCAN+rVV10", "starting_structure": "a calculated one from the Alexandria database"}, "values": {"band_gap_eV": 1.14, "gap_type": "indirect", "least_direct_gap_eV": 1.32, "band_gap_with_spin_orbit_eV": null}, "ground_state": {"method": "r²SCAN+rVV10", "program": "dft", "energy_above_hull_meV_per_atom": 37, "band_gap_eV": 0.65, "band_gap_with_spin_orbit_eV": 0.31, "magnetic_order": "antiferromagnetic"}, "notes_on_the_results": {"notes": ["The remaining notes are on the crystal's structure and ground state.", "The ground state's moments on protactinium are the spins alone, without the orbital moments that spin–orbit coupling brings. The real moments on protactinium, and their order, may be quite different, or they may vanish."]}, "run_times": {"this_property": ["HSE06 single point with band energies, 2 runs (8 atoms, 30 k-points, bands at 7 k-points, spin-polarised): 8.2 to 8.3 min each on 16 vCPUs (Intel Xeon).", "PBEsol+U single point, with its SCF unconverged (8 atoms, 18 k-points, spin-polarised): 99 s on 4 vCPUs (Intel Xeon).", "PBEsol+U single point, 2 runs (8 atoms, 18 k-points, spin-polarised): 36 s to 2.6 min each on 4 vCPUs (Intel Xeon).", "PBEsol+U search for the lowest filling of the orbitals (8 atoms, 18 k-points, spin-polarised, light settings): 4.7 min on 4 vCPUs (Intel Xeon).", "Together these used 5.0 vCPU-hours."]}}